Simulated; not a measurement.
{"formula": "Sc3P", "space_group": "Cmcm", "property": "Bader charges", "method": {"name": "r²SCAN, with Bader's analysis of the density", "program": "our DFT code", "known_error": "In our tests on over 100 crystals, our DFT code's and VASP's mean charges of an element differed by 0.01 e in the median, and by about 0.3 e at most, in perchlorates, where our DFT code's match a calculation with all the electrons."}, "notes": ["Sites are numbered by element in the order of the structure's list, and are given only where an element's atoms differ by 0.05 e or more.", "A Bader charge is not an oxidation state: in a salt it's usually smaller, and in an alloy it also counts how the atoms share the space.", "Our own script averages the atoms' charges, and gives any maximum of the density on a bond between two like atoms of a non-metal or metalloid to those atoms.", "Electrons between the atoms, as in an electride, count as an atom's unless the density has a maximum there."], "caution": "The crystal's structure or ground state is in some doubt; see the notes after the results.", "values": {"mean_charges_e": {"Sc": 0.8, "P": -2.39}, "charges_of_unlike_sites_e": {"Sc1": 0.95, "Sc2": 0.72}, "mean_basin_volumes_Å3": {"Sc": 17.8, "P": 28.9}}, "structure": {"cell": {"a": 3.662, "b": 10.908, "c": 8.221}, "sites": [["Sc", "4c", 0, 0.0684, 0.25], ["Sc", "8f", 0, 0.3593, 0.0547], ["P", "4c", 0, 0.7529, 0.25]], "relaxed_in": "r²SCAN", "starting_structure": "a calculated one from the Alexandria database"}, "ground_state": {"method": "r²SCAN", "program": "our DFT code", "energy_above_hull_meV_per_atom": 0, "magnetic_order": "antiferromagnetic"}, "notes_on_the_results": {"notes": ["The remaining notes are on the crystal's structure and ground state.", "DFT often gives a metal weak moments that the real one lacks, so this one's may not be real."]}, "run_times": {"this_property": ["Our DFT code, r²SCAN single point with Bader charges (16 atoms, 288 k-points, spin-polarised): 81 s on 16 vCPUs (AMD EPYC)."]}}